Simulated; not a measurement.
{"formula": "ZnIn4P4S", "space_group": "R3m", "property": "relaxed structure and formation energy", "method": {"name": "r²SCAN+rVV10", "program": "dft", "known_error": "On compounds with a large volume per atom in our tests, it missed measured formation enthalpies by 0.06 eV per atom and volumes by 1.7% on average. Its competing phases and elements may have used any of our builds. Put on one zero, their energies agreed within 0.13 meV per atom in nine of ten, but about one magnetic run in fifty ended in another state."}, "notes": ["A learned potential took the relaxation's first steps, and DFT finished it. No distortion of lower symmetry was looked for, except any that an order of spins or orbitals brings, so the crystal may be unstable against one.", "The hull is built from a list of measured and predicted phases of these elements, in the same method. Most of those were relaxed by a learned potential and then loosely by DFT, which in a few left the potential's cell as it was.", "A label such as In1 counts that element's sites, in the structure's order.", "Our list of phases has no other structure of this formula, so none was compared."], "caution": "Some of these results are doubtful; see the notes after them.", "values": {"formation_energy_eV_per_atom": -0.439, "energy_above_hull_meV_per_atom": 38, "cohesive_energy_eV_per_atom": 3.39, "band_gap_eV": 0.98, "gap_is_direct": true, "least_direct_gap_eV": 0.98, "density_g_per_cm3": 4.63, "volume_Å3_per_atom": 24.43, "magnetic_order": "none", "dimensions_of_bonding": 3, "is_polar": true, "nearest_neighbours_Å": {"Zn–P": 2.31, "Zn–S": 2.49, "In–S": 2.51, "In–P": 2.52}, "neighbours": {"Zn": "1 P at 2.31 Å and 3 S at 2.49 Å [ZnPS₃ tetrahedron]", "In1, In2 and In4": "4 P at 2.52 to 2.56 Å [InP₄ tetrahedron]", "In3": "1 S at 2.51 Å and 3 P at 2.52 Å [InSP₃ tetrahedron]", "P1": "1 Zn at 2.31 Å and 3 In at 2.52 Å", "P2, P3 and P4": "4 In at 2.52 to 2.56 Å", "S": "3 Zn at 2.49 Å and 1 In at 2.51 Å"}, "shortest_distances_of_other_pairs_Å": {"Zn–In": 3.96}, "lowest_mixture_of_other_formulas": [{"formula": "InP", "space_group": "F-43m", "share_of_atoms": 0.8, "formation_energy_eV_per_atom": -0.353, "structure_is_from": "the Materials Project"}, {"formula": "ZnS", "space_group": "F-43m", "share_of_atoms": 0.2, "formation_energy_eV_per_atom": -0.973, "structure_is_from": "the Materials Project"}], "energy_above_that_mixture_meV_per_atom": 38}, "structure": {"cell": {"a": 4.113, "c": 50.026}, "sites": [["Zn", "3a", 0, 0, 0], ["In", "3a", 0, 0, 0.2001], ["In", "3a", 0, 0, 0.3966], ["In", "3a", 0, 0, 0.6015], ["In", "3a", 0, 0, 0.7983], ["P", "3a", 0, 0, 0.0461], ["P", "3a", 0, 0, 0.2513], ["P", "3a", 0, 0, 0.4478], ["P", "3a", 0, 0, 0.8495], ["S", "3a", 0, 0, 0.6516]], "relaxed_in": "r²SCAN+rVV10", "before_relaxation": {"source": "a calculated one, made by putting other elements into a structure from the Materials Project or the Crystallography Open Database and relaxing it with the learned potential PET-OMat", "space_group": "R3m", "cell": {"a": 4.164, "c": 50.719}, "sites": [["Zn", "3a", 0, 0, 0], ["In", "3a", 0, 0, 0.1998], ["In", "3a", 0, 0, 0.3965], ["In", "3a", 0, 0, 0.6011], ["In", "3a", 0, 0, 0.7981], ["P", "3a", 0, 0, 0.046], ["P", "3a", 0, 0, 0.251], ["P", "3a", 0, 0, 0.4476], ["P", "3a", 0, 0, 0.8493], ["S", "3a", 0, 0, 0.6511]]}}, "notes_on_the_results": {"notes": ["Through its 1 P and 3 S, Zn shares corners with 6 Zn (Zn–S–Zn 111°) and 6 In. Through their 4 P, In1 and In4 each share corners with 12 In (In–P–In 109 to 110°). Through its 4 P, In2 shares corners with 3 Zn and 9 In (In–P–In 109 to 110°). Through its 3 P and 1 S, In3 shares corners with 3 Zn and 9 In (In–P–In 109 to 110°).", "The formation energy is relative to hcp Zn, fcc In, black P (measured enthalpies usually start from red P or else from white P, which lies higher) and orthorhombic S₈.", "No moments survive from a start with parallel spins.", "The band gap is direct, at Γ.", "At its size, the gap in r²SCAN+rVV10 is typically 20 to 40% too narrow, by our tests, and can be under half the real one."]}, "run_times": {"relaxation_and_ground_state": ["r²SCAN+rVV10 single point, 3 runs (10 atoms): from 10 s (49 k-points, spin-polarised) to 15 s (196 k-points) on 4 vCPUs (AMD EPYC), summing to 40 s.", "r²SCAN+rVV10 relaxation (10 atoms, 100 k-points, 5 steps): 5 s on 16 vCPUs (AMD EPYC).", "r²SCAN+rVV10 single point with band energies (10 atoms, 121 k-points, bands at 72 k-points): 10 s on 16 vCPUs (AMD EPYC).", "r²SCAN+rVV10 single point with band energies (10 atoms, 121 k-points, bands at 3 k-points): 9 s on 4 vCPUs (AMD EPYC).", "Together these used 7.3 vCPU-minutes."]}}